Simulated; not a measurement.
{"property": "core-level binding energies and their shifts (XPS)", "surface": "bare NiAl(110)", "species": "CF (carbon monofluoride), adsorbed whole. Its C is bonded to 2 Al and 2 Ni of the surface.", "structure_from": "r²SCAN+rVV10 in our DFT code relaxed it, after a search with a learned potential. It's the lowest structure found in which the adsorbate stays whole, but the search also met a lower product of a reaction. In that functional it lies at -4.21 eV from the clean slab and the free adsorbate.", "series": ["Core levels after adsorption of CFx on bare NiAl(110), changing the number of F", "Core levels after adsorption of CF on bare silicides and aluminides, changing the compound"], "slab": "The slab was cut from the bulk crystal, with 4 atomic layers. The lowest 2 are held at the bulk's places. Here its cell has 32 Ni, 32 Al, C and F in all, on 0.92 nm², which makes 1.08 of the added species per nm².", "definition": "A binding energy is the energy that takes one electron out of that atom's core shell, with the other electrons relaxed and the nuclei held, as in the main line of an X-ray photoelectron spectrum (XPS). It counts from the Fermi level. For a shift from a gas, the clean face's work function is added. A shift is this line less the other, so that a positive one is a higher binding energy. Its initial-state part is the change in the depth of the shell's Kohn–Sham level without a hole, and its final-state part is the rest, which is negative where the hole is better screened. Satellites, multiplets and vibrations are left out.", "method": "Plane-wave PAW DFT in VASP 6.6.1, in r²SCAN, RPBE and PBEsol, all on that one structure, with a cutoff of 450 eV, real-space projectors, Gaussian smearing of 0.15 eV, a Γ-centred 3×3 mesh, and the Coulomb kernel cut off across the vacuum. The PAW files are Ni, Al_GW, C and F. Each energy is the difference of two self-consistent total energies, with and without the hole (ΔSCF). The hole is spherical and has no spin, and the rest of the core is frozen. The runs have no spin. The electron goes to the Fermi level. Our own classical correction, for a charge and its mirror image with the calculated dipole, takes out the repulsion of the hole's periodic images. Charges are Bader's, from critic2, and count the hole's own. They're only a rough guide to a shift, since a hole makes its atom's basin swell, and the border between two atoms of one element moves easily. So a species' gain of Bader electrons overstates what the hole draws from the slab, most of all where its atom is bonded to the surface. A bond here is a distance within about 0.4 Å of the sum of two covalent radii.", "scale": "The calculation gives only differences, so each functional is made to match one measured line of each element, which no shift depends on: C 1s at 290.84 eV in CH4 gas (as given by Wang and Chong, 2025); F 1s at 694.31 eV in HF gas (as given by Beach, 1985); Ni 2p3/2 at 852.8 eV from the Fermi level in NiAl (as given by Hsu et al., 1988); Al 2p3/2 at 72.7 eV from the Fermi level in aluminium (as given by Preobrajenski et al., 2021).", "known_errors": "Our lab check was on faces of metals, clean and with atoms or small molecules. r²SCAN missed 19 measured shifts of the substrate's own top atoms by 0.07 eV on average, or 20% of their mean size (RPBE by 0.06 eV and PBEsol by 0.06 eV), and by 0.1 at most, and had the right sign in 15 of the 15 of 0.2 eV or more. It missed 34 binding energies by 0.20 eV on average, or 0.05% (RPBE by 0.26 eV and PBEsol by 0.27 eV), and by 0.7 at most. In a change of those from one species or surface to another it missed by 0.29 eV, or 23% of the changes' mean size. That met our own marks. It had no case like this one, with such a species on this sort of substrate, so these values' errors may be larger. The scale of Al is set in a metallic crystal, and carries over to other materials less well. On such scales r²SCAN's binding energies of gases were off from measurements by -0.1 to +0.1 eV for Sn, -1.2 to -0.3 eV for Ti, -1.1 to -0.3 eV for Cr, +0.3 to +0.4 eV for Fe and +0.2 to +0.9 eV for Co (at most 0.3%), and no other element was tested. A distance between such a line and another element's has that error too, and shifts between like compounds should be surer. On the molecules by which we chose the PAW files, r²SCAN's shifts differed on average from those of all-electron PySCF, whose whole core relaxes, by 0.05 eV for C (1%; 10 molecules; 0.03 eV in the final-state part alone), 0.03 eV for F (3%; 8 molecules; 0.01 eV in the final-state part alone), 0.08 eV for Ni (8%; 3 molecules; 0.23 eV in the final-state part alone) and 0.15 eV for Al (6%; 6 molecules; 0.09 eV in the final-state part alone). In tests on Al, Cu or Ru, a line moved by 0.02 eV on average and 0.07 at most with the holes twice as far apart, at the same coverage (6 holes, in PBEsol); by 0.01 eV on average and 0.02 at most with a finer k-mesh (6 holes, in PBEsol); by 0.04 eV on average and 0.14 at most with a cutoff of 600 eV and exact projectors (6 holes, in r²SCAN). At the top of a tall species the holes' distance moved one by 0.11 eV. No thicker slab of a metal was tested. No shift of a surface species from a free molecule was checked against measurements, and such a one also has the error of the face's vacuum level. The lines are for this coverage, and include the field of the species in the other cells. In three PBEsol tests outside metals, a quarter of the coverage moved a line by 0.14 to 0.37 eV, or 14 to 27% of the species' change to the vacuum level. A line also depends on its structure: bonds 0.02 Å shorter moved one molecule's Hf 4f by 0.22 eV.", "substrate": {"about": "Its own lines are of a hole in a supercell of 128 atoms of the bulk crystal, at the slab's calculated lattice. The scales' crystals have lattices of their own, so even a pure metal's line can differ a little from the one that sets its scale.", "binding_energy_eV": {"Ni 2p3/2": {"r²SCAN": 852.87, "RPBE": 852.87, "PBEsol": 852.87}, "Al 2p3/2": {"r²SCAN": 72.42, "RPBE": 72.48, "PBEsol": 72.46}}, "clean_face's_work_function_eV": {"r²SCAN": 4.83, "RPBE": 4.62, "PBEsol": 4.81}, "work_function_with_the_species_in_r²SCAN_eV": 5.04}, "lines": [{"line": "C 1s", "atom": "C1", "which_is": "C in CF, bonded to F, and to 2 Ni and 2 Al of the surface", "atoms_like_it_with_itself": 1, "bond_lengths_ang": {"F": [1.38], "surface Ni": [1.9, 1.9], "surface Al": [2.16, 2.16]}, "height_over_the_clean_face's_outermost_heavy_atom_ang": 0.9, "binding_energy_eV": {"r²SCAN": 284.41, "RPBE": 284.49, "PBEsol": 284.72}, "shifts": [{"from": "free CH4's C bonded to 4 H", "eV": {"r²SCAN": -1.61, "RPBE": -1.73, "PBEsol": -1.3}, "initial-state_part_in_r²SCAN_eV": 3.64, "final-state_part_in_r²SCAN_eV": -5.25}], "in_r²SCAN": {"bader_charge_without_and_with_the_hole_e": [-0.66, -0.92], "species'_gain_of_bader_electrons_with_the_hole": 1.01, "correction_for_the_hole's_images_already_included_eV": 0.0}}, {"line": "F 1s", "atom": "F2", "which_is": "F in CF, bonded to C", "atoms_like_it_with_itself": 1, "bond_lengths_ang": {"C": [1.38]}, "height_over_the_clean_face's_outermost_heavy_atom_ang": 2.3, "binding_energy_eV": {"r²SCAN": 684.84, "RPBE": 684.9, "PBEsol": 684.98}, "shifts": [{"from": "free HF's F bonded to H", "eV": {"r²SCAN": -4.64, "RPBE": -4.79, "PBEsol": -4.51}, "initial-state_part_in_r²SCAN_eV": 0.67, "final-state_part_in_r²SCAN_eV": -5.31}], "in_r²SCAN": {"bader_charge_without_and_with_the_hole_e": [-0.65, 0.0], "species'_gain_of_bader_electrons_with_the_hole": 0.74, "correction_for_the_hole's_images_already_included_eV": -0.03}}, {"line": "Ni 2p3/2", "atom": "Ni3", "which_is": "surface Ni bonded to 6 Al and 3 Ni, and to C of the species", "atoms_like_it_with_itself": 2, "bond_lengths_ang": {"Al": [2.41, 2.41, 2.41, 2.59, 2.59, 2.63], "Ni": [2.66, 2.89, 2.9], "species C": [1.9]}, "height_over_the_clean_face's_outermost_heavy_atom_ang": 0.0, "binding_energy_eV": {"r²SCAN": 852.86, "RPBE": 852.84, "PBEsol": 852.83}, "shifts": [{"from": "the substrate's own line", "eV": {"r²SCAN": -0.02, "RPBE": -0.03, "PBEsol": -0.04}, "initial-state_part_in_r²SCAN_eV": 0.07, "final-state_part_in_r²SCAN_eV": -0.09}], "in_r²SCAN": {"bader_charge_without_and_with_the_hole_e": [-1.15, -0.55], "correction_for_the_hole's_images_already_included_eV": 0.0}}, {"line": "Al 2p3/2", "atom": "Al4", "which_is": "surface Al bonded to 6 Ni and 4 Al, and to C of the species", "atoms_like_it_with_itself": 2, "bond_lengths_ang": {"Ni": [2.48, 2.48, 2.54, 2.54, 2.59, 2.59], "Al": [2.86, 2.9, 2.92, 2.95], "species C": [2.16]}, "height_over_the_clean_face's_outermost_heavy_atom_ang": 0.0, "binding_energy_eV": {"r²SCAN": 72.53, "RPBE": 72.58, "PBEsol": 72.59}, "shifts": [{"from": "the substrate's own line", "eV": {"r²SCAN": 0.1, "RPBE": 0.1, "PBEsol": 0.13}, "initial-state_part_in_r²SCAN_eV": 0.29, "final-state_part_in_r²SCAN_eV": -0.19}], "in_r²SCAN": {"bader_charge_without_and_with_the_hole_e": [1.7, 0.3], "correction_for_the_hole's_images_already_included_eV": 0.0}}], "agreement_of_the_functionals": {"shifts_whose_sign_they_agree_on": 3, "shifts_whose_sign_they_disagree_on": 0, "other_shifts_within_0.1_eV_of_zero_in_one_or_more": 1, "their_mean_span": "0.19 eV, or 12% of the shifts' mean size"}, "clean_face's_top_atoms'_binding_energies_in_r²SCAN_eV": ["Al bonded to 6 Ni and 4 Al, 0.0 Å deep: 72.25", "Ni bonded to 6 Al and 4 Ni, 0.2 Å deep: 852.50", "Al bonded to 8 Ni and 6 Al, 2.1 Å deep: 72.27", "Ni bonded to 8 Al and 6 Ni, 2.1 Å deep: 852.83"], "structure": {"about": "In Å, with z along the outward normal. The atoms with lines are numbered, and the rest of the species and the slab's nearest atoms follow.", "cell_ang": [[11.43, 0.0, 0.0], [-5.715, 8.082, 0.0], [0.0, 0.0, 19.0]], "atoms": ["C1 0.00 0.00 0.00", "F2 0.00 0.00 1.38", "Ni3 -1.67 0.00 -0.90", "Al4 -0.01 1.98 -0.87", "Ni 1.67 0.00 -0.90", "Al 0.01 -1.98 -0.87", "Al -2.87 0.00 -2.98", "Al -2.91 2.06 -0.86", "Al -2.91 -2.06 -0.86", "Ni -1.40 4.01 -1.08", "Ni 1.41 4.01 -1.07", "Ni -1.42 2.01 -2.98", "Ni 1.42 2.00 -2.97", "Al 0.00 0.00 -2.93", "Ni -4.33 0.00 -1.08", "Ni -1.42 -2.00 -2.97", "Al 2.91 2.06 -0.86", "Al 0.00 4.03 -2.99"]}, "run_times": ["the ground state of a slab in VASP, in PBEsol and then RPBE and then r²SCAN (66 atoms): 1,172 s on 16 vCPUs (AMD EPYC).", "a core hole of a slab in VASP, in PBEsol and then RPBE and then r²SCAN, 4 runs (66 atoms): 699 to 1,022 s each on 16 vCPUs (AMD EPYC, Intel Xeon)."]}